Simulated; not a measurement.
{"formula": "Rb2PdCl6", "space_group": "Fm-3m", "property": "dielectric response", "method": {"name": "r²SCAN perturbation theory for the field, and r²SCAN+rVV10 finite displacements for the vibrations, at 0 K", "program": "dft", "known_error": "In our tests against measurements, in r²SCAN, electronic permittivities under 5, in transition metals' compounds, were typically 10% off (4 crystals), and static ones under 20 were 4% off (85, mostly measured at room temperature)."}, "notes": ["In our tests on crystals that have gaps under 1.5 eV and no Pb or Bi, the electronic permittivity was up to 40% off.", "The indices and the reflectance, at normal incidence, hold well below the gap and above the vibrations, and the polarisability is by Clausius and Mossotti's relation.", "Tensors have x along a and y in the plane of a and b, and a Born tensor is that of the atom at its site's listed position, with a row for each direction of the field.", "The listed frequencies are harmonic, at Γ and transverse, with each degenerate set given once. Stability away from Γ wasn't calculated.", "The remaining notes are on the crystal's structure and ground state.", "In our tests on compounds of Rh, Ir, Pd, Pt or Au with oxygen or a halogen, the gap in r²SCAN+rVV10 was typically 30 to 50% narrower than HSE06's, which may itself be too wide."], "caution": "Some of these results are doubtful; see the notes after them.", "values": {"static_permittivity": 5.76, "electronic_permittivity": 3.68, "ionic_permittivity": 2.09, "refractive_index": 1.92, "principal_refractive_indices": [1.918, 1.918, 1.918], "birefringence": 0.0, "reflectance_below_the_gap": 0.099, "electronic_polarisability_Å3_per_formula_unit": 26.4, "static_permittivity_tensor": [[5.76, 0, 0], [0, 5.76, 0], [0, 0, 5.76]], "electronic_permittivity_tensor": [[3.68, 0, 0], [0, 3.68, 0], [0, 0, 3.68]], "born_charges_e": [{"site": "Rb", "mean": 1.24}, {"site": "Pd", "mean": 1.43}, {"site": "Cl", "mean": -0.65, "tensor": [[-1.45, 0, 0], [0, -0.25, 0], [0, 0, -0.25]]}], "infrared_active_frequencies_cm-1": [80, 189, 341], "permittivity_that_each_adds": [1.86, 0.0, 0.22], "other_optical_frequencies_cm-1": [62, 67, 145, 170, 285, 318], "highest_polar_longitudinal_frequency_cm-1": 352}, "structure": {"cell": {"a": 9.789}, "sites": [["Rb", "8c", 0.25, 0.25, 0.25], ["Pd", "4a", 0, 0, 0], ["Cl", "24e", 0.238, 0, 0]], "relaxed_in": "r²SCAN+rVV10", "starting_structure": "a calculated one from the Materials Project"}, "ground_state": {"method": "r²SCAN+rVV10", "program": "dft", "energy_above_hull_meV_per_atom": 0, "magnetic_order": "none"}, "notes_on_the_results": {"notes": ["The least direct gap is only 1.34 eV in r²SCAN+rVV10, whose gaps are usually too narrow, so the electronic permittivity and the figures that grow with it may be too large. In our tests r²SCAN's ε∞ was 7% above measurement in GaAs, but 29% in Cu₂O, whose band edge has d states.", "Of the 2.09 that the ions add to the mean permittivity, 1.86 comes from the vibration at 80 cm⁻¹ (kinetic energy 64% Rb, 20% Cl and 16% Pd) and 0.22 from that at 341 cm⁻¹ (54% Cl and 46% Pd). The polar vibrations' mean frequency, weighted by what each adds and taken over inverse squares, is 84 cm⁻¹.", "The lowest optical vibration's kinetic energy is 100% Cl, and the highest one's 54% Cl and 46% Pd.", "The structure's symmetry forbids piezoelectricity."]}, "run_times": {"this_property": ["r²SCAN+rVV10 finite-difference Γ-point phonons with their ground state (9 atoms, 5×5×5 k-mesh): 21 s on 16 vCPUs (AMD EPYC).", "r²SCAN DFPT permittivity and Born charges with their ground state (9 atoms, 5×5×5 k-mesh, further k-points of its own for the field's response): 10 s on 16 vCPUs (AMD EPYC).", "Together these used 8.3 vCPU-minutes."]}}